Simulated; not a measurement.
{"material": "amorphous Ge₁₇As₈Se₄₅Te₃₀", "family": "infrared chalcogenide glasses", "design": {"base": "Se", "second": "Ge", "second_percent": 17, "third": "As", "third_percent": 8, "fourth": "Te", "fourth_percent": 30}, "nominal_atomic_percent": {"As": 8.0, "Ge": 17.0, "Se": 45.0, "Te": 30.0}, "method": "One cell of this glass, which learned potentials quenched from the melt and DFT then relaxed. One cell's values scatter about the glass's. The melts were cooled under a load, which was chosen to bring six trial glasses near their measured densities. So fast a quench leaves more disorder than a real glass has, and the composition may really crystallise or unmix. VASP then calculated the cells in r²SCAN+rVV10 at one k-point, without spin. A cell counts as relaxed if no force is over 0.15 eV/Å. A learned potential proposes how the ions follow a strain or a field, and directions in which it slides are pinned. That can leave one cell's modulus a fifth too high. The moduli are Voigt's averages, an upper bound. Neighbours are counted within 0.4 Å of the sum of their covalent radii but not across four-membered rings, and their means are over the atoms. The mean bond length averages each kind of bond's median. The formation energy is from the elements' crystals and molecules, whose runs had their own cutoff and k-meshes, with no correction. The electrons' responses are plain r²SCAN's. The spectrum is of independent electrons on a finer mesh, with the empty bands raised by HSE06's shift. Tauc's line is fitted where α is 100,000 to 400,000 per cm. The index is at 1550 nm, from that spectrum alone. The index leaves out the defects' absorption, below the Tauc gap or under 0.25 eV in r²SCAN. A nearly gapless cell's index can be a fifth from the others'.", "check_against_measurements": {"summary": "Against measurements on chalcogenide films and glasses, this method's mean error, and its root-mean-square error in a change, were: density 3% low and 4% (32 cases, and 1 with no value); Young's modulus 14% low and 20% (32 cases); index 7% high and 11% (18 cases); dielectric constant κ 4% high and 24% (8 cases, and 2 with no value); Tauc gap 22% low and 29% (27 cases). Over amorphous materials of all sorts, they were 1% high and 2% for 50 bond lengths, and 1% high and 13% for 53 coordination numbers. Between like materials the Tauc gap did no better than predicting no change. There were too few cases to judge dielectric constant κ. No formation energy or thermal conductivity was compared.", "properties": {"density": {"bar": "met", "least_change_taken_as_resolved": "10%"}, "Young's modulus": {"bar": "missed, with an error in a change of 20%, against a bar of 13% and 44% for predicting no change", "least_change_taken_as_resolved": "22%"}, "refractive index": {"bar": "missed, with an error in a change of 11%, against a bar of 3.5% and 22% for predicting no change", "least_change_taken_as_resolved": "13%"}, "mean bond length": {"bar": "missed, with an error in a change of 2.7% among films, against a bar of 2% and 22% for predicting no change", "least_change_taken_as_resolved": "4%"}, "mean coordination number": {"bar": "missed, with an error in a change of 13% (15% among films), against a bar of 10% and 69% for predicting no change", "least_change_taken_as_resolved": "17%"}}, "failed": {"Tauc gap, between like materials": "an error in a change of 29%, against a bar of 9% and 24% for predicting no change"}}, "atoms_in_the_cell": {"As": 8, "Ge": 17, "Se": 45, "Te": 30}, "density_g_per_cm3": 4.744, "youngs_modulus_gpa": 17.032, "mean_coordination": 2.48, "mean_bond_length_angstrom": 2.499, "formation_energy_ev_per_atom": -0.071, "bulk_modulus_gpa": 12.66, "shear_modulus_gpa": 6.675, "failures": [], "structure_from_the_learned_potential": {"cubic_cell_side_angstrom": 14.755, "positions_angstrom": {"As": [[3.479, 10.477, 6.773], [1.586, 2.592, 12.417], [0.023, 5.991, 1.513], [12.382, 6.537, 9.654], [12.033, 0.43, 7.607], [9.682, 4.776, 5.937], [6.557, 12.38, 6.321], [8.071, 13.968, 13.861]], "Ge": [[11.127, 6.86, 1.792], [2.251, 10.425, 10.057], [6.299, 4.977, 7.004], [3.766, 4.705, 13.946], [11.138, 11.593, 7.899], [0.957, 1.498, 8.476], [8.222, 11.684, 9.949], [0.875, 11.031, 13.374], [5.238, 6.765, 0.888], [14.356, 9.958, 7.761], [10.061, 4.687, 10.752], [2.908, 6.183, 3.754], [8.528, 8.423, 14.641], [0.18, 11.7, 1.527], [10.526, 1.592, 12.204], [6.651, 4.826, 10.343], [11.628, 10.189, 0.538]], "Se": [[9.364, 10.186, 1.292], [0.322, 13.115, 14.381], [12.378, 0.151, 12.568], [12.223, 9.643, 8.749], [1.521, 0.247, 11.845], [2.123, 8.417, 3.674], [1.533, 4.527, 2.654], [5.235, 6.488, 3.248], [6.481, 13.276, 9.499], [13.753, 0.399, 9.275], [6.324, 7.09, 9.897], [4.133, 12.761, 6.147], [14.154, 2.91, 13.394], [10.69, 2.514, 10.032], [13.999, 10.255, 5.406], [8.155, 4.597, 12.134], [7.229, 12.683, 4.031], [11.865, 5.729, 11.856], [12.397, 7.997, 0.124], [10.336, 12.801, 9.782], [7.886, 6.386, 5.964], [1.347, 9.827, 0.628], [6.163, 8.762, 0.031], [7.7, 10.944, 12.147], [10.525, 8.137, 3.753], [2.844, 11.448, 12.101], [9.194, 3.844, 3.737], [1.146, 12.711, 3.457], [9.336, 10.765, 6.587], [10.413, 14.539, 3.283], [10.664, 3.269, 13.831], [12.754, 11.224, 2.365], [4.645, 3.594, 10.706], [2.992, 2.528, 14.399], [3.517, 5.374, 11.7], [2.689, 0.491, 9.804], [4.35, 10.16, 8.987], [3.005, 6.791, 0.092], [8.513, 0.388, 11.823], [6.006, 4.715, 14.751], [9.067, 6.267, 0.716], [7.455, 3.545, 8.487], [11.783, 11.422, 13.282], [10.125, 6.146, 8.861], [0.825, 11.773, 8.688]], "Te": [[9.12, 8.752, 12.117], [4.752, 12.553, 0.658], [5.157, 3.438, 5.166], [12.507, 12.975, 6.199], [12.778, 2.169, 5.696], [14.615, 7.829, 4.771], [7.461, 14.594, 7.475], [13.632, 10.011, 12.034], [12.845, 0.472, 3.507], [4.225, 0.955, 6.396], [5.594, 9.203, 5.745], [10.307, 1.662, 1.242], [13.152, 4.449, 8.171], [7.701, 1.986, 4.683], [1.472, 1.185, 5.924], [4.572, 14.484, 2.604], [11.486, 14.093, 0.08], [1.872, 0.196, 2.455], [7.592, 1.169, 0.798], [0.073, 5.355, 13.68], [1.181, 8.147, 10.676], [0.899, 4.029, 9.23], [2.621, 5.088, 6.066], [8.327, 9.476, 8.542], [5.514, 13.93, 13.162], [5.98, 10.498, 3.359], [4.464, 6.512, 8.017], [0.816, 7.68, 7.86], [12.539, 4.725, 2.23], [11.495, 6.694, 5.601]]}}, "structure_relaxed_by_dft": {"cubic_cell_side_angstrom": 14.775, "positions_angstrom": {"As": [[3.465, 10.512, 6.769], [1.552, 2.531, 12.45], [14.765, 6.019, 1.5], [12.407, 6.508, 9.604], [12.014, 0.329, 7.666], [9.635, 4.798, 5.931], [6.551, 12.337, 6.332], [8.104, 14.028, 13.859]], "Ge": [[11.136, 6.925, 1.765], [2.281, 10.501, 10.084], [6.278, 4.994, 7.027], [3.791, 4.672, 13.948], [11.159, 11.559, 7.926], [0.953, 1.395, 8.55], [8.258, 11.727, 10.012], [0.855, 11.096, 13.389], [5.227, 6.767, 0.909], [14.396, 9.964, 7.749], [10.084, 4.692, 10.752], [2.888, 6.179, 3.78], [8.523, 8.442, 14.669], [0.177, 11.726, 1.556], [10.608, 1.63, 12.204], [6.66, 4.795, 10.353], [11.642, 10.221, 0.552]], "Se": [[9.373, 10.198, 1.319], [0.336, 13.168, 14.449], [12.447, 0.174, 12.592], [12.254, 9.586, 8.71], [1.448, 0.192, 11.849], [2.136, 8.425, 3.677], [1.458, 4.548, 2.702], [5.224, 6.532, 3.287], [6.527, 13.338, 9.566], [13.728, 0.339, 9.346], [6.35, 7.063, 9.9], [4.115, 12.771, 6.097], [14.14, 2.904, 13.433], [10.819, 2.548, 10.03], [14.07, 10.284, 5.39], [8.181, 4.57, 12.14], [7.326, 12.652, 4.086], [11.903, 5.76, 11.838], [12.42, 8.04, 0.081], [10.393, 12.797, 9.814], [7.861, 6.426, 5.976], [1.278, 9.834, 0.601], [6.146, 8.759, 0.011], [7.684, 10.934, 12.184], [10.491, 8.164, 3.742], [2.872, 11.478, 12.156], [9.087, 3.911, 3.711], [1.174, 12.72, 3.494], [9.356, 10.733, 6.614], [10.424, 14.528, 3.202], [10.751, 3.318, 13.836], [12.75, 11.289, 2.387], [4.656, 3.551, 10.699], [3.001, 2.508, 14.421], [3.519, 5.328, 11.694], [2.724, 0.435, 9.877], [4.354, 10.201, 8.986], [2.994, 6.754, 0.094], [8.58, 0.466, 11.831], [6.017, 4.72, 0.023], [9.1, 6.269, 0.659], [7.491, 3.547, 8.478], [11.812, 11.49, 13.343], [10.114, 6.18, 8.878], [0.835, 11.806, 8.685]], "Te": [[9.141, 8.759, 12.155], [4.828, 12.546, 0.584], [5.138, 3.44, 5.175], [12.478, 12.969, 6.188], [12.674, 2.106, 5.794], [14.636, 7.869, 4.748], [7.491, 14.546, 7.502], [13.622, 10.116, 12.008], [12.834, 0.445, 3.564], [4.25, 0.937, 6.469], [5.606, 9.3, 5.718], [10.39, 1.726, 1.24], [13.27, 4.475, 8.05], [7.705, 2.03, 4.717], [1.513, 1.109, 6.008], [4.583, 14.554, 2.44], [11.513, 14.15, 0.092], [1.864, 0.177, 2.462], [7.652, 1.206, 0.805], [0.083, 5.344, 13.723], [1.164, 8.247, 10.678], [0.891, 3.92, 9.309], [2.6, 5.095, 6.101], [8.302, 9.53, 8.603], [5.571, 13.923, 13.096], [5.941, 10.569, 3.322], [4.45, 6.533, 8.042], [0.869, 7.704, 7.886], [12.549, 4.791, 2.267], [11.464, 6.697, 5.568]]}}, "run_times": ["melt and quench on a learned NEP in LAMMPS, and an anneal on PET-MAD-S 1.6, 6 runs (100 atoms): 1,258 to 1,373 s each on 4 vCPUs (AMD EPYC).", "r²SCAN+rVV10 relaxation in VASP, 6 runs (100 atoms): 435 to 1,335 s each on 16 vCPUs (AMD EPYC).", "r²SCAN response to a field in VASP, 4 runs (100 atoms): 1,829 to 3,331 s each on 16 vCPUs (AMD EPYC, Intel Xeon).", "r²SCAN+rVV10 force constants in VASP, 4 runs (100 atoms): 662 to 3,562 s each on 16 vCPUs (AMD EPYC, Intel Xeon).", "r²SCAN+rVV10 elastic constants in VASP, 6 runs (100 atoms): 1,247 to 1,731 s each on 16 vCPUs (AMD EPYC).", "HSE06 levels in VASP, 4 runs (100 atoms): 233 to 570 s each on 16 vCPUs (AMD EPYC).", "r²SCAN optical spectrum in VASP, 4 runs (100 atoms): 514 to 1,939 s each on 16 vCPUs (AMD EPYC, Intel Xeon)."]}